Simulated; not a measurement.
{"formula": "La4Pd12Sn", "space_group": "Im-3m", "property": "orbital make-up of the electronic states", "method": {"name": "r²SCAN, with Löwdin's projections of the states", "program": "our DFT code", "known_error": "In our tests on 61 crystals, our DFT code and VASP agreed within 0.05 eV on a centre and 1 point on a share nine times in ten, but another choice of orbitals often changes a share by 10 to 60% of itself, and typically moves a centre by 0.1 eV, or by 0.3 for an early metal's d and 0.7 for a metal's p."}, "notes": ["Our DFT code projects the states on free atoms' orbitals, made orthogonal by Löwdin's method, and our own script averages over energy, so counts and shares are approximate.", "A shell's centre is the mean energy of the middle 80% of its filled states, over all its element's atoms, and its marks are the means around their 10% and 90% points. Its count includes its share of the bonds, so a formally empty shell has one too.", "Energies are from the Fermi level, and states are counted down to −12 eV, or −17 for La 5d, Sn 5s and Sn 5p. A shell may have gaps between its marks, so its centre is a mean and needn't be a level. Weight in a distant band can pull a mark far out, and the centre too.", "Densities of states are of both spins, and are converged to about 5%, except beside narrow peaks and in dips. Those at the Fermi level are averaged over about 0.1 eV, so beside a steep edge they take in its tail.", "The rest of the states lies in shells that aren't named, such as most elements' outer s, or in no orbital, as between the atoms. Most metals' empty p shells aren't projected on, so their neighbours' counts and shares take in part of that weight.", "The d shell of La is wide enough to take in part of the neighbours' states, so its weight in the filled states and at the Fermi level can be too high.", "The f shell of La is empty in the free atom, so its count is mixed in from other states, and its weight in the filled states and at the Fermi level depends much on the projection.", "These states are calculated without spin–orbit coupling, which would split Sn 5p."], "structure": {"cell": {"a": 8.698}, "sites": [["La", "8c", 0.25, 0.25, 0.25], ["Pd", "12d", 0.25, 0, 0.5], ["Pd", "12e", 0.3045, 0, 0], ["Sn", "2a", 0, 0, 0]], "relaxed_in": "r²SCAN", "starting_structure": "a calculated one from the Alexandria database"}, "values": {"filled_shells": {"La 5d": {"electrons_per_atom": 2.0, "centre_eV": -3.21, "lower_mark_eV": -4.9, "upper_mark_eV": -0.9}, "La 4f": {"electrons_per_atom": 0.2, "centre_eV": -2.71, "lower_mark_eV": -4.3, "upper_mark_eV": -0.8}, "Pd 4d": {"electrons_per_atom": 9.3, "centre_eV": -3.17, "lower_mark_eV": -4.6, "upper_mark_eV": -1.7}, "Sn 5s": {"electrons_per_atom": 1.3, "centre_eV": -8.28, "lower_mark_eV": -8.7, "upper_mark_eV": -3.6}, "Sn 5p": {"electrons_per_atom": 2.8, "centre_eV": -3.08, "lower_mark_eV": -5.1, "upper_mark_eV": -0.4}}, "states_at_the_fermi_level_per_eV_per_atom": 0.3, "mean_states_per_eV_per_atom_in_ranges_from_the_fermi_level": {"−1.5 to 0 eV": 0.41, "−0.3 to 0 eV": 0.28, "0 to 0.3 eV": 0.27, "0 to 1.5 eV": 0.52}, "shares_at_the_fermi_level_percent": {"Pd 4d": 31, "La 5d": 23, "Sn 5p": 14, "La 4f": 3, "the rest": 30}, "states_at_the_fermi_level_per_eV_per_atom_of_its_element": {"La 5d": 0.29, "La 4f": 0.04, "Pd 4d": 0.13, "Sn 5s": 0.017, "Sn 5p": 0.7}}, "ground_state": {"method": "r²SCAN", "program": "our DFT code", "energy_above_hull_meV_per_atom": 0, "magnetic_order": "none"}, "notes_on_the_results": {"notes": ["Within 1.5 eV of the Fermi level the density of states, per eV and atom and averaged over about 0.1 eV, is highest (1.23) at the lower end of that range. Within 1.5 eV of the Fermi level it is lowest (0.17) at −0.85 eV."]}, "run_times": {"this_property": ["Our DFT code, r²SCAN single point with density of states (17 atoms, 6×6×6 k-mesh, 11×11×11 k-mesh for the density of states): 40 s on 16 vCPUs (Intel Xeon)."]}}